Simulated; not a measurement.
{"formula": "EuCuSb", "space_group": "P6_3/mmc", "property": "shifts of the vibrations at Γ with pressure", "method": {"name": "harmonic modes at Γ, from force constants by displacements in r²SCAN, in cells with 2% less and more volume, with the shape and atoms relaxed, in the same magnetic order", "program": "The DFT code, with our own scripts for the modes and their slopes", "known_error": "In our only test on a metal, Sb, the slope was nearly twice the measured one, while in 14 insulators without moments, half of 62 measured slopes, all under 10 cm⁻¹ per GPa, were met within 0.4."}, "notes": ["A Grüneisen parameter is −d ln ν/d ln V, and a slope is that times the frequency over the bulk modulus, both at zero pressure and 0 K.", "In our tests, two codes' Grüneisen parameters differed by up to 0.15 for lines above 170 cm⁻¹, and mostly by up to 0.4 for those from 90 to 150, and none under 90 was compared. For a line near 90 cm⁻¹ that pressure softens fast, they were −5.9 and −4.4.", "In our tests on 20 non-magnetic metals in r²SCAN, 1.5 times the k-points along each axis changed the highest line's Grüneisen parameter by 3% or less in 18, and by 10 and 14% in the other two.", "The k-points can move a metal's low modes far: in our tests a denser mesh raised one by half in one metal, and made a large imaginary one real in another.", "The values leave out spin–orbit coupling.", "The remaining notes are on the crystal's structure and ground state.", "r²SCAN puts Eu's filled 4f levels too high, which narrows the gap of a compound of divalent Eu or closes it, and its volume can be 5% too small.", "r²SCAN can choose the wrong magnetic order in a metal."], "caution": "Some of these results are doubtful; see the notes after them.", "values": {"highest_mode_slope_cm-1_per_GPa": 5.1, "highest_mode_gruneisen_parameter": 1.38, "least_gruneisen_parameter_of_modes_from_50_cm-1": -1.0, "modes": [{"frequency_cm-1": 68, "symmetry": "A2u", "allowed_in": "infrared", "gruneisen_parameter": -1.0, "slope_cm-1_per_GPa": -1.2, "kinetic_energy_and_motion": "Cu 78%, Sb 19%"}, {"frequency_cm-1": 70, "symmetry": "E2g", "allowed_in": "Raman", "gruneisen_parameter": 2.2, "slope_cm-1_per_GPa": 3.0, "kinetic_energy_and_motion": "Sb 61%, Cu 39%"}, {"frequency_cm-1": 71, "symmetry": "B1g", "allowed_in": "neither Raman nor infrared", "gruneisen_parameter": 0.5, "slope_cm-1_per_GPa": 0.7, "kinetic_energy_and_motion": "Cu 99%"}, {"frequency_cm-1": 76, "symmetry": "E2u", "allowed_in": "neither Raman nor infrared", "gruneisen_parameter": 2.2, "slope_cm-1_per_GPa": 3.2, "kinetic_energy_and_motion": "Eu 100%"}, {"frequency_cm-1": 97, "symmetry": "B1g", "allowed_in": "neither Raman nor infrared", "gruneisen_parameter": 0.9, "slope_cm-1_per_GPa": 1.8, "kinetic_energy_and_motion": "Sb 99%"}, {"frequency_cm-1": 99, "symmetry": "E1u", "allowed_in": "infrared", "gruneisen_parameter": 2.4, "slope_cm-1_per_GPa": 4.5, "kinetic_energy_and_motion": "Eu 55%, Sb 25%, Cu 20%"}, {"frequency_cm-1": 108, "symmetry": "A2u", "allowed_in": "infrared", "gruneisen_parameter": 2.0, "slope_cm-1_per_GPa": 4.0, "kinetic_energy_and_motion": "Eu 52%, Sb 45%"}, {"frequency_cm-1": 112, "symmetry": "B2u", "allowed_in": "neither Raman nor infrared", "gruneisen_parameter": 1.4, "slope_cm-1_per_GPa": 3.1, "kinetic_energy_and_motion": "Eu 100%"}, {"frequency_cm-1": 195, "symmetry": "E1u", "allowed_in": "infrared", "gruneisen_parameter": 1.39, "slope_cm-1_per_GPa": 5.2, "kinetic_energy_and_motion": "Cu 61%, Sb 39%; stretches Cu–Sb"}, {"frequency_cm-1": 196, "symmetry": "E2g", "allowed_in": "Raman", "gruneisen_parameter": 1.38, "slope_cm-1_per_GPa": 5.1, "kinetic_energy_and_motion": "Cu 61%, Sb 39%; stretches Cu–Sb"}], "bulk_modulus_GPa": 53, "percent_change_of_axes_for_1_percent_of_volume": {"a": 0.19, "c": 0.62}}, "structure": {"cell": {"a": 4.464, "c": 8.569}, "sites": [["Eu", "2a", 0, 0, 0], ["Cu", "2c", "1/3", "2/3", 0.25], ["Sb", "2d", "1/3", "2/3", 0.75]], "relaxed_in": "r²SCAN", "starting_structure": "a calculated one from the Materials Project"}, "ground_state": {"method": "r²SCAN", "program": "dft", "energy_above_hull_meV_per_atom": 0, "magnetic_order": "ferromagnetic"}, "notes_on_the_results": {"notes": ["If it's really a metal, free electrons largely hide the infrared lines.", "A separate calculation of its harmonic spectrum, by frozen waves, found no imaginary mode at its own wavevectors.", "The remaining notes are on the crystal's structure and ground state.", "Spin–orbit coupling takes the ground state's density of states at the Fermi level from 0.26 to 0.55 per eV per atom. So large a change may come from a sharp peak, and is then unreliable."]}, "run_times": {"this_property": ["r²SCAN relaxation in a fixed cell, 7 runs (6 atoms, 726 k-points, spin-polarised, 1 step): 10 to 18 s each on 16 vCPUs (AMD EPYC), summing to 85 s.", "r²SCAN finite-difference Γ-point phonons with their ground state, 3 runs (6 atoms, 726 k-points, spin-polarised): 4.9 to 5.8 min each on 16 vCPUs (Intel Xeon), summing to 16 min.", "Together these used 4.6 vCPU-hours."]}}